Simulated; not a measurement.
{"step": "Ni(dmap)2* → Ni(dmap)* + dmap*", "covered_by": "Si*, 4 in the cell, or 2.6 a nm²", "abbreviations": {"dmap": "1-dimethylamino-2-propoxide, C5H12NO"}, "face": "NiSi(111)", "about": "Part of a network of reactions for the thermal atomic layer deposition of NiSi on itself. The slab was cut from the crystal at rev-vdW-DF2's lattice (a = 5.156, b = 3.364, c = 5.600 Å), and is 8.2 Å thick, with its lowest 57% of atoms held and Ni and Si outermost. In rev-vdW-DF2 it had the lowest surface energy, by only 1 to 3%, of 39 endings of 9 low-index faces that aren't polar, each in its smallest cell, at chemical potentials midway between those of the film's equilibria with its two neighbouring solids. In rev-vdW-DF2's tests of this slab with Cl, CO and an adatom, a finer k-mesh than the energies' moved an energy of adsorption by up to 0.01 eV (0.8%), a wider cell (where the site was the same) by 0.009 eV (0.7%), and more held layers by 0.03 eV (2.3%), where the percentages are of those energies' mean size.", "method": "Plane-wave PAW DFT in our DFT code. rev-vdW-DF2 made the structures and vibrations, from starts that learned potentials proposed, and r²SCAN+rVV10, optB88-vdW and RPBE are single points on those structures. optB88-vdW is close kin to rev-vdW-DF2, so their agreement shows little. RPBE has no dispersion, so it binds large fragments too weakly, to the slab and to each other. A star marks what is adsorbed. Energies are electronic, with no zero-point energy unless they say so. PET-MAD ran with D3 dispersion. The slab is Ni56Si64, with its lowest 68 atoms held, in a cell of 1.54 nm² by 27.5 Å, with a dipole correction. Its k-mesh is 2×2 shifted for structures and 3×3 shifted for energies, which are extrapolated from a Gaussian smearing of 0.2 eV. Each energy had a search for lower electronic states. rev-vdW-DF2's also tested for a magnet, and the other methods have spin only where it found one. In a bond or a structure the slab's atoms are marked (s) and the layer's (l), and z is from the slab's highest atom under the layer alone. Atoms count as bonded within 1.22 times the sum of their covalent radii plus 0.1 Å, and hollows of different stacking aren't told apart. Wavenumbers are with the slab held still, so by the reduced mass the stretch of a bond to one of its atoms is too low, by up to about half where that atom is much the lighter. The layer is held still too, so the stretch of a heavy atom's bond to one of its light atoms can be several times too low. The layer serves as the surface. Its atoms stay near their places in the lowest arrangement found in which all touch the slab, and none of the slab's moves by over about 1.8 Å. Each energy is taken against that layer alone. Whatever the equation names is added to the whole layer. Whether such a layer would form, or last at a process's temperature, isn't tested here. Each reactant and product is at its lowest found, in a cell of its own with the whole layer. But Ni(dmap)2* was sought by landing the free molecule, so a lower form may lie behind a barrier. A path may pass through such a form, and the values still count from the given one.", "the_layer_alone_in_rev-vdW-DF2": {"copies_by_their_bonds": {"Si to 2 Ni and 3 Si": 4}}, "search": "The learned potential PET-MAD began 32 scans, and refined the lowest. DFT tried 3 of its lowest paths, and a lower one may exist. Moves between sites are taken to be faster than the step.", "known_errors": ["Against 15 barriers of small molecules on Ru, Rh, Ir and NiAl, derived from measurements (three are those of functionals that match molecular beams, one of them RPBE), the mean absolute error was 0.41 eV (46% of the mean size) in rev-vdW-DF2, 0.50 (55%) in r²SCAN+rVV10, 0.35 (39%) in optB88-vdW and 0.16 (18%) in RPBE. On average rev-vdW-DF2 put the 7 from the gas 0.56 eV (77%) too low, the 5 splittings on the surface 0.29 eV (31%) too low and the 3 recombinations 0.28 eV (22%) too high. In rev-vdW-DF2, 29 differences between them of over 0.2 eV (0.87 on average) were 58% off, and 86% had the right sign. So rev-vdW-DF2 missed our pass mark (0.2 eV and 25%, with differences under 50% off and 85% right in sign). RPBE met it. Trends between faces are barely tested. No measured case had a halogen, a precursor or a large ligand, or was on Mo or a silicide.", "In all 26 whole reactions that were checked against tabulated enthalpies (of metal halides, carbonyls and RuO₄), all four methods put the way from the gaseous precursor to the film too far uphill, by a mean 1.6 to 1.9 eV a molecule (47% to 57% of the mean size). Their spread doesn't show this error, and how it's shared among the steps is unknown.", "That check is of clean faces. Among spectators only two values were checked, water's binding among O on Ru and CO's barrier to burning among O on Rh (with 0.44 of a layer, against the measured 0.5), and the mean absolute error was 0.18 eV (20% of the mean size) in rev-vdW-DF2, 0.33 (37%) in r²SCAN+rVV10, 0.18 (21%) in optB88-vdW and 0.27 (30%) in RPBE. These are too few for a pass.", "A lower arrangement may exist. A fragment that is no step's reactant has seldom had such a start.", "Of 161 random states and tops on covered faces, a search twice as long from another seed found one lower by over 0.1 eV for 29 (18%), by 1.12 eV at most, and only a higher one for 25. It found one for 1 of the 2 that had none.", "In 14 random cases with no spin in the narrower cells, VASP's r²SCAN+rVV10 gave the saddles' heights over their two ends within 0.008 eV of this program's on average (1.0% of their mean size), and 0.04 eV at worst."], "outcome": "On the lowest proposed path DFT couldn't converge this step's saddle, so the barrier is only an estimate, which may be too high or too low. The top is no stationary point: DFT relaxed it with its reacting coordinates held where PET-MAD's path was highest, and with springs on any other bond within the adsorbate that was about to part. ", "top_above_the_reactants_eV": {"clean": {"rev-vdW-DF2": 0.27, "r²SCAN+rVV10": 0.39, "optB88-vdW": 0.23, "RPBE": 0.17}}, "top_above_the_free_molecule_eV": {"clean": {"rev-vdW-DF2": -4.44, "r²SCAN+rVV10": -4.68, "optB88-vdW": -4.63, "RPBE": -2.55}}, "in_rev-vdW-DF2": {"apart": {"Ni(dmap)2*": "O to 1 Si"}, "at_the_top": {"bonds_to_the_slab_Å": {"Ni1–Si(s)": [2.74], "Ni1–Si(l)": [2.79], "O8–Si(l)": [1.75]}, "own_bonds_Å": {"C2–C6": 1.52, "Ni1–O8": 1.94, "C6–O8": 1.47, "C6–C9": 1.53, "Ni1–N12": 2.07, "C9–N12": 1.49, "N12–C13": 1.48, "N12–C17": 1.48, "C21–C25": 1.53, "Ni1–O27": 1.83, "C25–O27": 1.41, "C25–C28": 1.52, "Ni1–N31": 2.1, "C28–N31": 1.49, "N31–C32": 1.48, "N31–C36": 1.47}, "bader_charge_e": -0.28, "bader_charges_e": {"Ni1": 0.79, "C2": 0.03, "C6": 0.42, "O8": -1.27, "C9": 0.28, "N12": -0.92, "C13": 0.3, "C17": 0.28, "C21": 0.02, "C25": 0.55, "O27": -0.99, "C28": 0.28, "N31": -0.93, "C32": 0.3, "C36": 0.29}, "work_function_eV": {"the_layer_alone": 4.86, "with_it": 3.36}, "moment_of_the_cell_μB": 0.18, "wavenumbers_cm-1": "71i 38 51 59 77 93 97 108 123 143 155 166 168 180 202 220 223 231 242 247 270 272 279 307 308 324 342 367 390 398 422 443 461 465 486 521 524 622 661 786 819 831 849 889 898 906 919 977 981 999 1001 1016 1061 1062 1069 1077 1078 1097 1114 1152 1154 1167 1168 1229 1231 1249 1261 1291 1304 1309 1338 1342 1346 1353 1363 1377 1381 1401 1403 1414 1421 1421 1425 1426 1430 1433 1434 1439 1444 1445 1452 1457 1462 2750 2879 2886 2888 2890 2892 2895 2898 2934 2935 2952 2957 2975 2987 3002 3007 3009 3017 3017 3029 3032 3033 3063 3068", "structure_Å": "Ni1 0.00 0.00 2.72; C2 0.68 3.46 3.89; H3 -0.09 4.16 3.55; H4 1.52 4.04 4.31; H5 0.26 2.84 4.69; C6 1.18 2.63 2.72; H7 1.51 3.33 1.93; O8 0.05 1.87 2.18; C9 2.33 1.65 2.96; H10 3.10 2.11 3.62; H11 2.82 1.47 1.99; N12 1.90 0.33 3.47; C13 1.80 0.30 4.95; H14 1.43 -0.68 5.25; H15 2.80 0.47 5.39; H16 1.12 1.08 5.31; C17 2.86 -0.72 3.07; H18 3.85 -0.54 3.53; H19 2.97 -0.72 1.97; H20 2.46 -1.70 3.38; C21 -1.23 -3.74 3.64; H22 -1.51 -3.90 2.59; H23 -0.30 -4.29 3.84; H24 -2.03 -4.14 4.29; C25 -1.03 -2.25 3.91; H26 -0.84 -2.13 5.00; O27 0.07 -1.77 3.17; C28 -2.26 -1.45 3.53; H29 -2.54 -1.69 2.49; H30 -3.13 -1.65 4.19; N31 -1.92 0.00 3.57; C32 -1.77 0.47 4.96; H33 -2.72 0.34 5.51; H34 -0.98 -0.09 5.48; H35 -1.52 1.54 4.95; C36 -3.00 0.80 2.95; H37 -3.92 0.74 3.57; H38 -3.23 0.40 1.96; H39 -2.69 1.85 2.86; Si(s) 0.58 -0.60 0.11; Si(l) -0.29 1.64 0.48"}}, "notes": ["Ni(dmap)2* is bound differently on the clean face (Ni to 2 Ni and 3 Si; O to 1 Si (×2)), so the two faces' values are of unlike states.", "Ni(dmap)2* is taken as it lands from the gas, with no full bond from its Ni to the slab. A form with one may be much lower, and may be the one in which it lands on another face.", "The two faces' tops are bound in unlike ways, so their difference includes a change of path."], "notes_on_the_results": {"doubts": ["In rev-vdW-DF2 1 of 6 starts of Ni(dmap)2* on the clean face didn't stay as they were. The lowest of those became Ni(dmap)* + dmap*, 0.53 eV above the given state, which may be short-lived."]}, "run_times": ["a search for a fragment's layers with the learned potential PET-MAD (148 atoms): 4,664 s on 16 vCPUs (AMD EPYC).", "anneals by molecular dynamics, and relaxations with a learned potential, and not DFT (124 atoms): 151 s on one shared H100.", "relaxations with a learned potential, and not DFT (124 atoms): 2 s on one shared H100.", "rev-vdW-DF2 relaxation of a slab in our DFT code, 2 runs (124 atoms): 128 to 141 s each on 16 vCPUs (AMD EPYC).", "rev-vdW-DF2 single point on a slab in our DFT code, with a search for lower electronic states, 3 runs (124 atoms): 51 to 592 s each on 16 vCPUs (AMD EPYC).", "a search for a fragment's poses with the learned potential PET-MAD (163 atoms): 1,815 s on 16 vCPUs (Intel Xeon).", "a search for a step's saddles with the learned potential PET-MAD (163 atoms): 3,825 s on 16 vCPUs (Intel Xeon).", "rev-vdW-DF2 search for a saddle and its ends in our DFT code, with the learned potential PET-MAD choosing the steps (163 atoms): 20,976 s on 16 vCPUs (AMD EPYC).", "r²SCAN+rVV10 single point on a slab in our DFT code, with a search for lower electronic states (124 atoms): 375 s on 16 vCPUs (AMD EPYC).", "optB88-vdW single point on a slab in our DFT code, with a search for lower electronic states (124 atoms): 151 s on 16 vCPUs (AMD EPYC).", "RPBE single point on a slab in our DFT code, with a search for lower electronic states (124 atoms): 109 s on 16 vCPUs (AMD EPYC).", "rev-vdW-DF2 single point on a slab in our DFT code, with a search for lower electronic states (163 atoms): 1,306 s on 32 vCPUs (Intel Xeon).", "r²SCAN+rVV10 single point on a slab in our DFT code, with a search for lower electronic states (163 atoms): 1,666 s on 32 vCPUs (Intel Xeon).", "optB88-vdW single point on a slab in our DFT code, with a search for lower electronic states (163 atoms): 449 s on 32 vCPUs (Intel Xeon).", "RPBE single point on a slab in our DFT code, with a search for lower electronic states (163 atoms): 291 s on 32 vCPUs (AMD EPYC).", "rev-vdW-DF2 force constants of an adsorbate by finite differences in our DFT code, 7 runs (163 atoms): 1,948 to 3,892 s each on 16 vCPUs (AMD EPYC, Intel Xeon)."]}